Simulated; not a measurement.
{"formula": "IrPt2Ag", "space_group": "R-3m", "property": "band gap", "method": {"name": "HSE06, without phonons or spin–orbit coupling", "program": "dft", "known_error": "In our tests HSE06 closed several narrow gaps, of up to 0.3 eV, and an optical one of 0.75 eV. A zero can also be false where the real crystal has a lower symmetry."}, "structure": {"cell": {"a": 2.766, "c": 27.83}, "sites": [["Ir", "3a", 0, 0, 0], ["Pt", "6c", 0, 0, 0.2533], ["Ag", "3b", 0, 0, 0.5]], "relaxed_in": "r²SCAN", "starting_structure": "a calculated one from the Alexandria database"}, "values": {"band_gap_eV": 0.0, "band_gap_with_spin_orbit_eV": null}, "ground_state": {"method": "r²SCAN", "program": "dft", "energy_above_hull_meV_per_atom": 92, "band_gap_eV": 0.0, "band_gap_with_spin_orbit_eV": 0.0, "magnetic_order": "none"}, "notes_on_the_results": {"notes": ["HSE06 with spin–orbit coupling wasn't run, since so plain a metal would have no gap with it either."]}, "run_times": {"this_property": ["HSE06 single point with band energies (4 atoms, 256 k-points, bands at 6 k-points): 16 s on 16 vCPUs (AMD EPYC)."]}}